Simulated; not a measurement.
{"material": "amorphous SiO₂/largely crystalline HfO₂ with an oxide layer of 75% Ag and 25% Mg", "family": "dipole layers between amorphous silica and largely crystalline hafnia", "design": {"dopant": "Mg", "codopant": "Ag", "share": 75}, "added_cations_1e14_per_cm2": {"Ag": 5.44, "Mg": 1.81}, "method": "Learned potentials made this structure. NEP89 quenched the two films, and PET-MAD relaxed them, and then, with every mass set to 25 u, melted the middle of the stack at 5000 K, held it at 3200 K for 4.5 ps, cooled it to 1400 K in 9 ps and then to 100 K, and relaxed it. r²SCAN at 500 eV (PAW, Γ point, dipole correction) then relaxed it for up to 12 steps, towards 0.12 eV/Å. Atoms tagged 0 stayed where the potentials put them, and those tagged 2 moved as one body. The undoped stacks' and crystalline oxides' values were calculated beforehand in the DFT code, with the same PAW files. A threshold shift is the vacuum step of a blank, which is the same stack with a layer of HfO₂, less this stack's.", "check_against_measurements": "This method missed its check: for six elements, differences between mean shifts were 0.32 V off, where 0.25 was allowed and predicting no change gives 0.44. That supports a large change's direction, and not its size. The other quantities are unchecked. No measured shift was compared for Ag.", "limits": "There is no silicon channel, gate metal or fixed charge, and the layer was put at the interface by hand. The potentials have no explicit long-range electrostatics. PET-MAD's energies favour large dipoles more than r²SCAN's do, so it probably exaggerates differences between layers. The slab's free faces can set its gap. The melt's height is fixed by an assumed volume for each oxide, which the added thickness mostly repeats.", "note": "This is one small glass. Its step scatters from glass to glass by 0.6 to 1.2 V, depending on the layer, so only the mean of many is a prediction. A state's shares are as the DFT code divides it among the atoms, and another division would give other shares.", "zero_of_the_shifts": "The blank only adds HfO₂ to HfO₂, which should shift nothing, yet its vacuum step lies 0.26 ± 0.05 V from that of the stack with no layer, for an unknown cause. So the zero of these shifts is unsure by about that much, and those from the blank were mostly more negative than the measured ones.", "threshold_shift_of_all_cells_V": {"mean": -0.831, "standard_error": 0.078, "cells": 123, "mean_from_the_stack_with_no_layer": -0.569}, "r2SCAN": {"vacuum_step_hafnia_less_silica_eV": -1.109, "slab_gap_eV": 2.346, "highest_filled_state_shares": {"O": 0.37, "Si": 0.0, "Hf": 0.04, "Ag": 0.58, "Mg": 0.0}, "lowest_empty_state_shares": {"O": 0.43, "Si": 0.01, "Hf": 0.08, "Ag": 0.48, "Mg": 0.01}, "threshold_shift_V": -0.28, "largest_force_left_eV_per_angstrom": 0.079, "dopants": {"Ag": {"effective_coordination_number": 3.32, "oxygen_bond_angstrom": 2.329, "share_of_its_oxygens_on_Si": 0.16, "share_of_its_oxygens_on_Hf": 0.84}, "Mg": {"effective_coordination_number": 3.83, "oxygen_bond_angstrom": 2.02, "share_of_its_oxygens_on_Si": 0.38, "share_of_its_oxygens_on_Hf": 0.88}}, "Si_O_Si_bridges": 47, "oxygens_on_one_Si": 3, "O_O_bonds": 0}, "structure_from_the_learned_potentials": {"cell_angstrom": [10.5, 10.5, 28.0], "elements": "O O O Si O O Si Si O O O O O O Si O O Si Si O O O Si O O Si Si Si Si O O O Si Si O O O O O O O O O Si O Si O O O O O O Si Si Si O Si O Si O Si O O Si O Si Si O O O O O O O Hf O O O Hf O O O Hf O O O O Hf Hf Hf O Hf Hf Hf O Hf Hf O Hf O Hf Hf O O O Hf Hf O O O O O Hf O O O Hf O O O Hf Hf O Hf O Hf Hf O O O O O O O O O Hf O O O O O O O Ag Mg O Ag Ag Mg Ag Ag O O O O Ag", "tags": "0010101110110011100001100000111101010111100011001100110001111111000011002121222112111212221121211121112122122111121222122221211111122211222212121111111111111", "positions_angstrom": [[1.993, 1.491, 8.652], [4.124, 2.274, 7.255], [1.062, 6.806, 11.997], [9.264, 4.665, 5.731], [8.707, 8.713, 9.661], [5.684, 2.677, 5.224], [4.88, 9.93, 9.322], [3.747, 3.993, 10.943], [8.271, 0.698, 10.18], [8.797, 4.752, 7.286], [7.591, 8.235, 12.04], [0.919, 5.76, 9.507], [2.145, 7.383, 7.715], [10.11, 0.345, 8.408], [6.464, 5.299, 10.351], [8.453, 0.046, 12.855], [3.566, 3.587, 9.415], [0.971, 0.713, 7.645], [4.201, 2.12, 5.65], [4.209, 0.537, 5.287], [8.827, 8.846, 5.741], [4.143, 2.697, 11.823], [8.733, 10.205, 8.992], [0.707, 1.694, 6.362], [6.186, 9.282, 5.72], [2.077, 8.446, 6.483], [9.853, 7.606, 6.05], [4.667, 9.713, 6.108], [4.935, 1.314, 11.486], [2.08, 9.253, 12.042], [7.548, 4.68, 11.402], [6.572, 4.538, 8.926], [0.854, 7.152, 8.68], [8.897, 3.803, 11.111], [7.365, 2.613, 7.355], [4.989, 5.068, 11.027], [4.688, 10.034, 7.697], [3.836, 9.042, 10.216], [10.084, 9.033, 12.114], [0.869, 8.293, 9.847], [4.298, 0.105, 12.339], [10.065, 7.369, 7.677], [2.804, 2.816, 5.076], [7.881, 3.848, 8.272], [4.802, 0.964, 9.897], [8.014, 1.086, 11.73], [1.689, 9.894, 7.087], [1.978, 3.761, 7.353], [10.237, 4.584, 11.524], [6.78, 6.823, 10.029], [3.549, 8.567, 5.807], [7.71, 10.076, 7.744], [3.689, 9.147, 11.872], [1.029, 5.437, 11.1], [2.926, 2.761, 8.222], [8.186, 3.61, 5.058], [1.425, 3.113, 5.968], [6.275, 9.332, 9.88], [8.74, 8.819, 13.117], [7.893, 8.923, 14.6], [7.351, 8.27, 10.455], [8.897, 2.449, 11.993], [6.472, 1.547, 11.881], [0.862, 8.384, 11.468], [9.304, 6.249, 5.314], [7.235, 2.443, 5.732], [7.643, 9.903, 6.133], [7.726, 0.898, 5.442], [8.853, 3.454, 9.52], [2.362, 4.612, 11.454], [0.268, 4.088, 5.398], [0.856, 7.983, 5.499], [8.223, 4.896, 22.89], [6.986, 8.831, 18.598], [1.678, 3.143, 22.514], [1.722, 1.105, 18.279], [8.22, 1.397, 22.885], [0.207, 10.144, 21.128], [9.593, 8.394, 21.415], [6.615, 3.491, 17.623], [2.968, 5.671, 14.149], [0.205, 3.146, 21.126], [3.925, 7.216, 14.709], [9.479, 7.395, 13.831], [1.024, 3.579, 18.067], [2.93, 10.151, 20.93], [5.58, 10.337, 16.626], [1.679, 10.144, 22.516], [1.679, 6.643, 22.509], [6.93, 6.644, 22.517], [1.091, 1.754, 15.471], [2.801, 2.764, 18.771], [4.345, 8.396, 21.412], [5.399, 10.243, 18.548], [2.973, 8.396, 22.882], [8.573, 10.138, 18.778], [7.836, 6.884, 18.821], [4.145, 8.523, 19.187], [6.926, 3.143, 22.514], [5.981, 6.845, 15.115], [8.057, 2.976, 18.847], [0.027, 5.297, 17.498], [0.53, 1.395, 22.942], [5.567, 4.031, 15.371], [2.973, 4.893, 22.88], [9.593, 1.394, 21.414], [0.154, 1.729, 17.226], [5.782, 8.398, 22.942], [5.455, 3.143, 21.124], [4.266, 1.336, 19.286], [9.527, 1.494, 19.264], [2.223, 8.22, 14.968], [5.027, 4.798, 17.16], [2.932, 6.646, 20.926], [3.836, 6.447, 16.852], [5.458, 6.646, 21.127], [4.34, 1.393, 21.414], [0.532, 4.897, 22.94], [9.462, 8.393, 19.315], [8.181, 10.144, 20.931], [6.928, 10.144, 22.514], [9.591, 4.895, 21.415], [8.223, 8.394, 22.888], [7.469, 3.429, 15.666], [0.532, 8.392, 22.94], [3.183, 6.748, 18.714], [7.984, 6.848, 15.148], [0.463, 5.458, 15.669], [8.761, 6.623, 17.042], [9.246, 0.173, 16.975], [9.015, 4.926, 19.19], [8.18, 6.644, 20.932], [0.208, 6.644, 21.12], [5.781, 4.894, 22.939], [7.014, 1.031, 18.836], [9.128, 3.207, 17.079], [4.344, 4.894, 21.41], [5.779, 1.394, 22.94], [2.926, 3.14, 20.927], [2.972, 1.396, 22.89], [3.868, 4.854, 19.163], [8.177, 3.148, 20.93], [1.288, 6.616, 18.325], [5.459, 10.145, 21.121], [4.456, 1.566, 15.87], [7.356, 10.441, 15.636], [4.288, 8.014, 12.821], [2.135, 3.786, 14.994], [9.812, 1.571, 14.199], [0.942, 6.769, 14.294], [1.623, 9.477, 19.017], [5.484, 5.026, 13.394], [6.209, 6.015, 18.328], [3.674, 3.255, 17.096], [7.563, 1.693, 14.907], [8.15, 4.936, 14.633], [1.781, 10.245, 15.167]]}, "structure_after_r2SCAN": {"cell_angstrom": [10.5, 10.5, 28.0], "elements": "O O O Si O O Si Si O O O O O O Si O O Si Si O O O Si O O Si Si Si Si O O O Si Si O O O O O O O O O Si O Si O O O O O O Si Si Si O Si O Si O Si O O Si O Si Si O O O O O O O Hf O O O Hf O O O Hf O O O O Hf Hf Hf O Hf Hf Hf O Hf Hf O Hf O Hf Hf O O O Hf Hf O O O O O Hf O O O Hf O O O Hf Hf O Hf O Hf Hf O O O O O O O O O Hf O O O O O O O Ag Mg O Ag Ag Mg Ag Ag O O O O Ag", "tags": "0010101110110011100001100000111101010111100011001100110001111111000011002121222112111212221121211121112122122111121222122221211111122211222212121111111111111", "positions_angstrom": [[1.993, 1.491, 8.652], [4.124, 2.274, 7.255], [0.915, 6.916, 11.97], [9.264, 4.665, 5.731], [8.644, 8.76, 9.663], [5.684, 2.677, 5.224], [4.814, 10.001, 9.31], [3.697, 4.091, 10.909], [8.245, 0.797, 10.111], [8.797, 4.752, 7.286], [7.473, 8.244, 11.981], [0.888, 5.775, 9.517], [2.145, 7.383, 7.715], [10.11, 0.345, 8.408], [6.427, 5.39, 10.261], [8.278, 0.136, 12.752], [3.514, 3.659, 9.392], [0.971, 0.713, 7.645], [4.201, 2.12, 5.65], [4.209, 0.537, 5.287], [8.827, 8.846, 5.741], [4.036, 2.783, 11.787], [8.72, 10.244, 8.988], [0.707, 1.694, 6.362], [6.186, 9.282, 5.72], [2.077, 8.446, 6.483], [9.853, 7.606, 6.05], [4.667, 9.713, 6.108], [4.818, 1.408, 11.416], [1.958, 9.381, 11.938], [7.556, 4.867, 11.309], [6.563, 4.567, 8.877], [0.854, 7.152, 8.68], [8.857, 3.908, 11.095], [7.365, 2.613, 7.355], [4.961, 5.141, 10.949], [4.688, 10.034, 7.697], [3.767, 9.095, 10.165], [9.949, 9.14, 12.054], [0.808, 8.33, 9.804], [4.202, 0.191, 12.269], [10.065, 7.369, 7.677], [2.804, 2.816, 5.076], [7.881, 3.848, 8.272], [4.661, 1.044, 9.833], [7.898, 1.2, 11.633], [1.689, 9.894, 7.087], [1.978, 3.761, 7.353], [10.222, 4.62, 11.552], [6.649, 6.926, 9.899], [3.549, 8.567, 5.807], [7.71, 10.076, 7.744], [3.564, 9.246, 11.804], [0.982, 5.522, 11.123], [2.926, 2.761, 8.222], [8.186, 3.61, 5.058], [1.425, 3.113, 5.968], [6.219, 9.473, 9.908], [8.568, 8.936, 13.044], [7.579, 9.061, 14.466], [7.254, 8.336, 10.401], [8.764, 2.554, 11.964], [6.362, 1.673, 11.727], [0.733, 8.486, 11.418], [9.304, 6.249, 5.314], [7.235, 2.443, 5.732], [7.643, 9.903, 6.133], [7.726, 0.898, 5.442], [8.854, 3.499, 9.521], [2.361, 4.77, 11.464], [0.268, 4.088, 5.398], [0.856, 7.983, 5.499], [7.778, 5.209, 22.705], [6.576, 9.12, 18.376], [1.234, 3.456, 22.329], [1.315, 1.401, 18.181], [7.775, 1.71, 22.701], [-0.238, 10.457, 20.944], [9.148, 8.706, 21.231], [6.238, 3.762, 17.419], [2.648, 5.919, 14.11], [-0.24, 3.458, 20.942], [3.625, 7.438, 14.663], [9.302, 7.596, 13.83], [0.631, 3.854, 17.919], [2.485, 10.464, 20.746], [5.158, 10.611, 16.417], [1.234, 10.457, 22.332], [1.234, 6.956, 22.325], [6.485, 6.956, 22.333], [0.802, 1.988, 15.382], [2.42, 3.074, 18.602], [3.9, 8.709, 21.228], [4.986, 10.548, 18.341], [2.528, 8.709, 22.698], [8.154, 10.439, 18.594], [7.429, 7.185, 18.65], [3.732, 8.835, 19.003], [6.481, 3.456, 22.33], [5.68, 6.972, 15.122], [7.664, 3.287, 18.663], [-0.334, 5.58, 17.375], [0.085, 1.708, 22.758], [5.202, 4.188, 15.166], [2.528, 5.206, 22.696], [9.148, 1.707, 21.23], [-0.221, 2.009, 17.091], [5.337, 8.711, 22.758], [5.01, 3.456, 20.94], [3.864, 1.639, 19.096], [9.106, 1.797, 19.086], [1.95, 8.486, 14.856], [4.692, 5.073, 16.931], [2.487, 6.958, 20.742], [3.493, 6.736, 16.719], [5.013, 6.959, 20.943], [3.896, 1.706, 21.23], [0.087, 5.21, 22.755], [9.052, 8.706, 19.137], [7.736, 10.457, 20.747], [6.483, 10.457, 22.33], [9.146, 5.207, 21.23], [7.778, 8.707, 22.703], [7.108, 3.601, 15.474], [0.087, 8.704, 22.756], [2.817, 7.033, 18.558], [7.703, 7.014, 15.028], [0.121, 5.648, 15.56], [8.414, 6.859, 16.909], [8.868, 0.442, 16.81], [8.634, 5.217, 19.035], [7.735, 6.957, 20.747], [-0.237, 6.956, 20.936], [5.336, 5.207, 22.755], [6.597, 1.324, 18.626], [8.741, 3.467, 16.904], [3.899, 5.207, 21.226], [5.334, 1.706, 22.756], [2.481, 3.453, 20.743], [2.527, 1.709, 22.706], [3.481, 5.145, 19.001], [7.732, 3.461, 20.746], [0.928, 6.924, 18.153], [5.014, 10.458, 20.937], [3.999, 1.847, 15.65], [6.963, 10.615, 15.432], [4.135, 8.116, 12.766], [1.856, 3.965, 14.827], [9.517, 1.635, 14.18], [0.706, 6.951, 14.241], [1.188, 9.731, 18.78], [5.308, 5.381, 13.273], [5.842, 6.258, 18.19], [3.303, 3.573, 16.937], [7.231, 1.869, 14.712], [7.802, 5.12, 14.459], [1.509, 10.488, 15.085]]}, "run_times": ["melt and quench of 2 cells with the learned potential PET-MAD, 64 runs (157 atoms): 2,581 to 6,597 s each on 4 vCPUs (AMD EPYC, Intel Xeon).", "r²SCAN relaxation, 125 runs (157 atoms): 120 to 1,118 s each on 16 vCPUs (AMD EPYC, Intel Xeon).", "HSE06 single point, 4 runs (157 atoms): 373 to 488 s each on 16 vCPUs (AMD EPYC)."]}